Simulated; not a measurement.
{"series": "Responses to fields and strains: ZrO2 with n La on cation sites and n Nb on cation sites, in a cell of 32 formula units, stress-free", "what_changes": "the number n", "about": "These values are gathered from the members' own records, and the series may have further members that aren't given here. A pair of members is compared in the methods that have both. The methods disagree on it if two put it in opposite orders, each by more than any stated margin, and it's otherwise too close to tell if one is within that margin. Signs are counted likewise. A percentage is null where the mean size is within the margin. Agreement between methods doesn't show that they're right.", "quantities": [{"quantity": "the polar phase's mean static permittivity", "methods_and_checks": ["DFT, for one domain at 0 K, from structures that the learned potential PET-MAD proposed. Each functional has its own relaxations. Against measurements, the static permittivity of stress-free cells in r²SCAN+rVV10 had errors of −31 to +145% (8 values) in HfO2 and its alloys and −11 to +27% (6 values) in ZrO2 and its alloys."], "members": [{"member": "n = 0 (Zr32O64)", "r²SCAN+rVV10": 25.0, "r²SCAN": 25.8, "PBEsol": 26.4, "LDA": 24.5, "HSE06": 24.8}, {"member": "n = 1 (Zr30LaNbO64)", "r²SCAN+rVV10": 26.3, "r²SCAN": 27.2, "PBEsol": 27.6, "LDA": 25.7, "HSE06": 26.2}, {"member": "n = 2 (Zr28La2Nb2O64)", "r²SCAN+rVV10": 27.7, "r²SCAN": 28.8, "PBEsol": 29.1, "LDA": 26.9, "HSE06": 27.8}, {"member": "n = 4 (Zr24La4Nb4O64)", "note": "In r²SCAN+rVV10 and PBEsol the polar cell lies 40 to 43% of the way from the pure phase to the tetragonal phase, so its piezoelectric constants can be far from an undistorted one's. In r²SCAN+rVV10 the polar cell would deform if it were wholly free, so its permittivity is only that of a held cell. The polar phase's ions don't respond linearly to fields of ±1 MV/cm in r²SCAN+rVV10, so its linear values may hold only for much smaller ones.", "PBEsol": 45.1, "LDA": 34.5}]}, {"quantity": "the polar phase's e33, in C/m²", "methods_and_checks": ["DFT, for one domain at 0 K, from structures that the learned potential PET-MAD proposed. Each functional has its own relaxations. Signs are for an axis along the polarisation, as counted from the fluorite structure. This quantity wasn't checked against measurements in HfO2 or ZrO2."], "members": [{"member": "n = 0 (Zr32O64)", "r²SCAN+rVV10": -1.66, "r²SCAN": -1.48, "PBEsol": -1.56, "LDA": -1.78, "HSE06": -1.41}, {"member": "n = 1 (Zr30LaNbO64)", "r²SCAN+rVV10": -1.83, "r²SCAN": -1.65, "PBEsol": -1.7, "LDA": -1.94, "HSE06": -1.56}, {"member": "n = 2 (Zr28La2Nb2O64)", "r²SCAN+rVV10": -2.01, "r²SCAN": -1.82, "PBEsol": -1.83, "LDA": -2.06, "HSE06": -1.69}, {"member": "n = 4 (Zr24La4Nb4O64)", "note": "No value in r²SCAN+rVV10. It's unstable against some strain, so nothing that rests on its stiffness is given. In r²SCAN+rVV10 and PBEsol the polar cell lies 40 to 43% of the way from the pure phase to the tetragonal phase, so its piezoelectric constants can be far from an undistorted one's. In r²SCAN+rVV10 the polar cell would deform if it were wholly free. The polar phase's ions don't respond linearly to fields of ±1 MV/cm in r²SCAN+rVV10, so its linear values may hold only for much smaller ones.", "PBEsol": -2.93, "LDA": -1.84}], "agreement": {"margin": 0.015, "all methods": {"on_each_member's_sign": {"agree": 4, "disagree": 0}, "on_each_pair's_order": {"agree": 4, "disagree": 2}}, "LDA against PBEsol": {"on_each_member's_sign": {"agree": 4, "disagree": 0}, "on_each_pair's_order": {"agree": 4, "disagree": 2}, "mean_difference": 0.1, "mean_absolute_difference_as_percent_of_the_mean_size": 22.2, "mean_absolute_difference_in_changes_between_members_as_percent_of_their_mean_size": 94.3}, "r²SCAN+rVV10 against PBEsol": {"on_each_member's_sign": {"agree": 3, "disagree": 0}, "on_each_pair's_order": {"agree": 3, "disagree": 0}, "mean_difference": -0.137, "mean_absolute_difference_as_percent_of_the_mean_size": 8.1, "mean_absolute_difference_in_changes_between_members_as_percent_of_their_mean_size": 29.6}, "r²SCAN against PBEsol": {"on_each_member's_sign": {"agree": 3, "disagree": 0}, "on_each_pair's_order": {"agree": 3, "disagree": 0}, "mean_difference": 0.0467, "mean_absolute_difference_as_percent_of_the_mean_size": 2.8, "mean_absolute_difference_in_changes_between_members_as_percent_of_their_mean_size": 25.9}, "HSE06 against PBEsol": {"on_each_member's_sign": {"agree": 3, "disagree": 0}, "on_each_pair's_order": {"agree": 3, "disagree": 0}, "mean_difference": 0.143, "mean_absolute_difference_as_percent_of_the_mean_size": 8.4, "mean_absolute_difference_in_changes_between_members_as_percent_of_their_mean_size": 3.7}}}, {"quantity": "the polar phase's d33 with its plane clamped, in pm/V", "methods_and_checks": ["DFT, for one domain at 0 K, from structures that the learned potential PET-MAD proposed. Each functional has its own relaxations. Signs are for an axis along the polarisation, as counted from the fluorite structure. This quantity wasn't checked against measurements in HfO2 or ZrO2."], "members": [{"member": "n = 0 (Zr32O64)", "r²SCAN+rVV10": -4.43, "r²SCAN": -3.9, "PBEsol": -4.29, "LDA": -4.76, "HSE06": -3.56}, {"member": "n = 1 (Zr30LaNbO64)", "r²SCAN+rVV10": -5.14, "r²SCAN": -4.53, "PBEsol": -4.88, "LDA": -5.44, "HSE06": -4.1}, {"member": "n = 2 (Zr28La2Nb2O64)", "r²SCAN+rVV10": -5.87, "r²SCAN": -5.2, "PBEsol": -5.45, "LDA": -6.01, "HSE06": -4.61}, {"member": "n = 4 (Zr24La4Nb4O64)", "note": "No value in r²SCAN+rVV10. It's unstable against some strain, so nothing that rests on its stiffness is given. In r²SCAN+rVV10 and PBEsol the polar cell lies 40 to 43% of the way from the pure phase to the tetragonal phase, so its piezoelectric constants can be far from an undistorted one's. In r²SCAN+rVV10 the polar cell would deform if it were wholly free. The polar phase's softest strain has a modulus of 4 GPa in PBEsol and 51 GPa in LDA, so the constants d that involve it are uncertain. The polar phase's ions don't respond linearly to fields of ±1 MV/cm in r²SCAN+rVV10, so its linear values may hold only for much smaller ones.", "PBEsol": -59.61, "LDA": -5.28}], "agreement": {"margin": 0.05, "all methods": {"on_each_member's_sign": {"agree": 4, "disagree": 0}, "on_each_pair's_order": {"agree": 4, "disagree": 2}}, "LDA against PBEsol": {"on_each_member's_sign": {"agree": 4, "disagree": 0}, "on_each_pair's_order": {"agree": 4, "disagree": 2}, "mean_difference": 13.2, "mean_absolute_difference_as_percent_of_the_mean_size": 75.3, "mean_absolute_difference_in_changes_between_members_as_percent_of_their_mean_size": 98.9}, "r²SCAN+rVV10 against PBEsol": {"on_each_member's_sign": {"agree": 3, "disagree": 0}, "on_each_pair's_order": {"agree": 3, "disagree": 0}, "mean_difference": -0.273, "mean_absolute_difference_as_percent_of_the_mean_size": 5.6, "mean_absolute_difference_in_changes_between_members_as_percent_of_their_mean_size": 24.1}, "r²SCAN against PBEsol": {"on_each_member's_sign": {"agree": 3, "disagree": 0}, "on_each_pair's_order": {"agree": 3, "disagree": 0}, "mean_difference": 0.33, "mean_absolute_difference_as_percent_of_the_mean_size": 6.8, "mean_absolute_difference_in_changes_between_members_as_percent_of_their_mean_size": 12.1}, "HSE06 against PBEsol": {"on_each_member's_sign": {"agree": 3, "disagree": 0}, "on_each_pair's_order": {"agree": 3, "disagree": 0}, "mean_difference": 0.783, "mean_absolute_difference_as_percent_of_the_mean_size": 16.1, "mean_absolute_difference_in_changes_between_members_as_percent_of_their_mean_size": 9.5}}}, {"quantity": "the tetragonal phase's mean static permittivity", "methods_and_checks": ["DFT, for one domain at 0 K, from structures that the learned potential PET-MAD proposed. Each functional has its own relaxations. Against measurements, the static permittivity of stress-free cells in r²SCAN+rVV10 had errors of −31 to +145% (8 values) in HfO2 and its alloys and −11 to +27% (6 values) in ZrO2 and its alloys."], "members": [{"member": "n = 0 (Zr32O64)", "r²SCAN+rVV10": 48.7, "r²SCAN": 56.8, "PBEsol": 51.5, "LDA": 40.2, "HSE06": 52.3}, {"member": "n = 1 (Zr30LaNbO64)", "r²SCAN+rVV10": 49.9, "r²SCAN": 57.7, "PBEsol": 53.1, "LDA": 40.9, "HSE06": 54.1}, {"member": "n = 2 (Zr28La2Nb2O64)", "r²SCAN+rVV10": 44.9, "r²SCAN": 48.8, "PBEsol": 48.5, "LDA": 41.3, "HSE06": 47.4}, {"member": "n = 4 (Zr24La4Nb4O64)", "note": "In r²SCAN+rVV10, r²SCAN, PBEsol and HSE06 the tetragonal cell has distorted with the cell's own period, and only 71 to 79% of the Hf and Zr that could have eight bonds keep them. That can halve its permittivity.", "r²SCAN+rVV10": 36.2, "r²SCAN": 38.0, "PBEsol": 38.9, "LDA": 35.4, "HSE06": 37.8}], "agreement": {"margin": 0.4, "all methods": {"on_each_member's_sign": {"agree": 4, "disagree": 0}, "on_each_pair's_order": {"agree": 4, "disagree": 1, "too_close_to_tell": 1}}, "r²SCAN against r²SCAN+rVV10": {"on_each_member's_sign": {"agree": 4, "disagree": 0}, "on_each_pair's_order": {"agree": 6, "disagree": 0}, "mean_difference": 5.4, "mean_absolute_difference_as_percent_of_the_mean_size": 12.0, "mean_absolute_difference_in_changes_between_members_as_percent_of_their_mean_size": 50.8}, "PBEsol against r²SCAN+rVV10": {"on_each_member's_sign": {"agree": 4, "disagree": 0}, "on_each_pair's_order": {"agree": 6, "disagree": 0}, "mean_difference": 3.07, "mean_absolute_difference_as_percent_of_the_mean_size": 6.8, "mean_absolute_difference_in_changes_between_members_as_percent_of_their_mean_size": 6.9}, "LDA against r²SCAN+rVV10": {"on_each_member's_sign": {"agree": 4, "disagree": 0}, "on_each_pair's_order": {"agree": 4, "disagree": 1, "too_close_to_tell": 1}, "mean_difference": -5.48, "mean_absolute_difference_as_percent_of_the_mean_size": 12.2, "mean_absolute_difference_in_changes_between_members_as_percent_of_their_mean_size": 65.7}, "HSE06 against r²SCAN+rVV10": {"on_each_member's_sign": {"agree": 4, "disagree": 0}, "on_each_pair's_order": {"agree": 6, "disagree": 0}, "mean_difference": 2.97, "mean_absolute_difference_as_percent_of_the_mean_size": 6.6, "mean_absolute_difference_in_changes_between_members_as_percent_of_their_mean_size": 19.8}}}, {"quantity": "the monoclinic phase's mean static permittivity", "methods_and_checks": ["DFT, for one domain at 0 K, from structures that the learned potential PET-MAD proposed. Each functional has its own relaxations. Against measurements, the static permittivity of stress-free cells in r²SCAN+rVV10 had errors of −31 to +145% (8 values) in HfO2 and its alloys and −11 to +27% (6 values) in ZrO2 and its alloys."], "members": [{"member": "n = 0 (Zr32O64)", "r²SCAN+rVV10": 19.8, "r²SCAN": 20.1, "PBEsol": 20.6, "LDA": 19.5, "HSE06": 19.2}, {"member": "n = 1 (Zr30LaNbO64)", "r²SCAN+rVV10": 20.7, "r²SCAN": 21.1, "PBEsol": 21.6, "LDA": 20.3, "HSE06": 20.2}, {"member": "n = 2 (Zr28La2Nb2O64)", "r²SCAN+rVV10": 21.8, "r²SCAN": 22.4, "PBEsol": 22.7, "LDA": 21.2, "HSE06": 21.5}, {"member": "n = 4 (Zr24La4Nb4O64)", "note": "In r²SCAN the monoclinic cell lies 26% of the way from the pure phase to the tetragonal phase, so its permittivity can be far from an undistorted one's.", "r²SCAN+rVV10": 23.7, "r²SCAN": 26.9, "PBEsol": 24.3, "LDA": 22.7, "HSE06": 26.7}], "agreement": {"margin": 0.2, "all methods": {"on_each_member's_sign": {"agree": 4, "disagree": 0}, "on_each_pair's_order": {"agree": 6, "disagree": 0}}, "r²SCAN against r²SCAN+rVV10": {"on_each_member's_sign": {"agree": 4, "disagree": 0}, "on_each_pair's_order": {"agree": 6, "disagree": 0}, "mean_difference": 1.12, "mean_absolute_difference_as_percent_of_the_mean_size": 5.2, "mean_absolute_difference_in_changes_between_members_as_percent_of_their_mean_size": 69.5}, "PBEsol against r²SCAN+rVV10": {"on_each_member's_sign": {"agree": 4, "disagree": 0}, "on_each_pair's_order": {"agree": 6, "disagree": 0}, "mean_difference": 0.8, "mean_absolute_difference_as_percent_of_the_mean_size": 3.7, "mean_absolute_difference_in_changes_between_members_as_percent_of_their_mean_size": 7.8}, "LDA against r²SCAN+rVV10": {"on_each_member's_sign": {"agree": 4, "disagree": 0}, "on_each_pair's_order": {"agree": 6, "disagree": 0}, "mean_difference": -0.575, "mean_absolute_difference_as_percent_of_the_mean_size": 2.7, "mean_absolute_difference_in_changes_between_members_as_percent_of_their_mean_size": 18.0}, "HSE06 against r²SCAN+rVV10": {"on_each_member's_sign": {"agree": 4, "disagree": 0}, "on_each_pair's_order": {"agree": 6, "disagree": 0}, "mean_difference": 0.4, "mean_absolute_difference_as_percent_of_the_mean_size": 5.1, "mean_absolute_difference_in_changes_between_members_as_percent_of_their_mean_size": 85.9}}}]}